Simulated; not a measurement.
{"material": "amorphous Zn₆₂In₃₈ oxide", "family": "amorphous oxide semiconductors", "design": {"base": "Zn", "second": "In", "second_percent": 38, "third": null, "third_percent": 0, "fourth": null, "fourth_percent": 0}, "nominal_atomic_percent": {"In": 17.35, "O": 54.34, "Zn": 28.31}, "method": "One cell of this glass, which learned potentials quenched from the melt and DFT then relaxed. One cell's values scatter about the glass's. Springs kept the hot anions from pairing. So fast a quench leaves more disorder than a real glass has, and the composition may really crystallise or unmix. VASP then calculated the cells in r²SCAN+rVV10 at one k-point, without spin. A cell counts as relaxed if no force is over 0.15 eV/Å. A learned potential proposes how the ions follow a strain or a field, and directions in which it slides are pinned. That can leave one cell's modulus a fifth too high. The moduli are Voigt's averages, an upper bound. Neighbours are counted within 1.32 times the cation's usual distance to its three nearest anions, and their means are over the cations. The mean bond length averages each kind of bond's median. The formation energy is from the elements' crystals and molecules, whose runs had their own cutoff and k-meshes, with no correction. The electrons' responses are plain r²SCAN's. The spectrum is of independent electrons on a finer mesh, with the empty bands raised by HSE06's shift. Tauc's line is fitted where α is 30,000 to 200,000 per cm, and no gap is given where it ends well below the cells' lowest transitions. The index is at 633 nm, from ε∞ in a finite field, with that spectrum's dispersion.", "check_against_measurements": {"summary": "Against measurements on dense films and bulk glasses of oxides and oxynitrides, this method's mean error, and its root-mean-square error in a change, were: density 1% low and 5% (45 cases); Young's modulus 18% low and 21% (29 cases); index 1% high and 3% (34 cases); dielectric constant κ 3% low and 37% (76 cases); Tauc gap 13% low and 23% (31 cases, and 1 with no value). Over amorphous materials of all sorts, they were 1% high and 2% for 50 bond lengths, and 1% high and 13% for 53 coordination numbers. No formation energy or thermal conductivity was compared.", "properties": {"density": {"bar": "met", "least_change_taken_as_resolved": "12%"}, "Young's modulus": {"bar": "missed, with an error in a change of 21% (23% among films), against a bar of 11% and 64% for predicting no change", "least_change_taken_as_resolved": "26%"}, "refractive index": {"bar": "missed, with an error in a change of 4.1% among films, against a bar of 3.5% and 19% for predicting no change", "least_change_taken_as_resolved": "7%"}, "dielectric constant κ": {"bar": "missed, with an error in a change of 37% (45% among films), against a bar of 15% and 90% for predicting no change", "least_change_taken_as_resolved": "57%"}, "mean bond length": {"bar": "missed, with an error in a change of 2.7% among films, against a bar of 2% and 22% for predicting no change", "least_change_taken_as_resolved": "4%"}, "mean coordination number": {"bar": "missed, with an error in a change of 13% (15% among films), against a bar of 10% and 69% for predicting no change", "least_change_taken_as_resolved": "17%"}}}, "atoms_in_the_cell": {"In": 16, "O": 52, "Zn": 28}, "density_g_per_cm3": 6.016, "youngs_modulus_gpa": 88.556, "mean_coordination": 4.568, "mean_bond_length_angstrom": 2.057, "formation_energy_ev_per_atom": -1.623, "bulk_modulus_gpa": 99.925, "shear_modulus_gpa": 32.743, "failures": [], "structure_from_the_learned_potential": {"cubic_cell_side_angstrom": 10.778, "positions_angstrom": {"In": [[3.115, 7.506, 5.446], [0.142, 5.719, 5.827], [0.489, 7.945, 8.318], [10.071, 3.323, 3.612], [8.341, 8.327, 6.486], [1.363, 0.812, 9.141], [5.063, 2.494, 6.358], [10.724, 8.703, 4.176], [7.329, 4.866, 0.737], [8.635, 0.177, 8.234], [10.3, 6.017, 0.822], [7.866, 0.432, 4.967], [0.343, 4.014, 8.561], [3.274, 8.846, 9.602], [8.477, 6.163, 3.702], [9.643, 1.944, 0.492]], "O": [[5.5, 3.69, 10.217], [1.198, 7.553, 6.247], [1.575, 4.497, 6.794], [5.658, 0.854, 5.203], [10.116, 0.702, 9.686], [9.262, 8.881, 8.328], [9.07, 4.835, 2.193], [0.627, 1.904, 4.669], [9.199, 4.553, 5.179], [8.588, 3.721, 8.43], [1.873, 8.086, 3.633], [7.813, 2.884, 0.554], [5.333, 1.58, 2.037], [4.925, 10.26, 10.697], [1.591, 5.917, 1.097], [6.407, 3.967, 6.442], [4.653, 7.141, 10.127], [7.644, 9.488, 3.804], [0.81, 2.034, 7.556], [3.078, 3.563, 1.983], [8.75, 1.53, 6.615], [10.605, 7.893, 10.498], [9.616, 7.548, 2.465], [9.872, 10.012, 5.591], [8.432, 6.148, 10.373], [3.492, 5.88, 4.09], [8.294, 2.125, 3.812], [2.472, 9.374, 0.7], [6.575, 6.675, 4.389], [4.209, 1.684, 8.041], [6.99, 0.906, 9.26], [3.501, 2.677, 4.984], [2.276, 7.069, 8.942], [2.941, 0.28, 2.855], [4.35, 6.411, 6.883], [0.877, 4.865, 3.948], [2.573, 1.726, 10.545], [5.914, 4.814, 2.14], [7.414, 8.841, 0.51], [7.148, 6.822, 7.485], [7.212, 10.006, 6.737], [0.259, 2.296, 1.983], [2.552, 4.383, 9.369], [10.742, 10.053, 2.512], [4.839, 8.045, 2.342], [9.497, 7.25, 5.2], [4.758, 9.247, 8.064], [10.296, 5.96, 7.945], [8.328, 0.45, 1.369], [10.734, 3.849, 10.585], [1.699, 9.724, 8.482], [4.434, 8.99, 4.935]], "Zn": [[5.272, 9.969, 6.318], [6.04, 5.787, 6.043], [6.816, 0.002, 0.293], [1.844, 2.737, 5.998], [5.424, 7.368, 8.306], [2.927, 6.014, 10.497], [8.699, 8.153, 10.106], [1.864, 6.273, 2.917], [2.901, 5.548, 7.805], [1.08, 0.84, 3.022], [5.991, 8.616, 3.839], [10.586, 0.947, 6.121], [5.192, 0.226, 8.851], [8.403, 5.643, 8.438], [4.842, 3.367, 1.326], [0.619, 9.068, 0.994], [3.61, 0.534, 0.984], [5.6, 8.254, 0.604], [4.366, 1.247, 3.73], [3.846, 2.968, 9.477], [7.102, 2.873, 9.425], [8.282, 3.424, 6.483], [1.607, 3.388, 0.823], [2.786, 4.05, 3.789], [7.223, 1.885, 2.268], [8.675, 9.421, 2.116], [5.055, 6.186, 3.052], [3.193, 9.109, 2.61]]}}, "structure_relaxed_by_dft": {"cubic_cell_side_angstrom": 10.749, "positions_angstrom": {"In": [[3.101, 7.491, 5.432], [0.139, 5.714, 5.811], [0.484, 7.929, 8.298], [10.053, 3.32, 3.594], [8.307, 8.302, 6.456], [1.364, 0.803, 9.132], [5.058, 2.492, 6.333], [10.688, 8.684, 4.166], [7.3, 4.851, 0.731], [8.606, 0.17, 8.217], [10.265, 5.996, 0.796], [7.855, 0.43, 4.957], [0.3, 3.993, 8.531], [3.263, 8.808, 9.576], [8.444, 6.141, 3.681], [9.626, 1.934, 0.504]], "O": [[5.503, 3.708, 10.186], [1.188, 7.553, 6.228], [1.552, 4.482, 6.78], [5.661, 0.859, 5.181], [10.087, 0.698, 9.661], [9.235, 8.853, 8.292], [9.049, 4.815, 2.177], [0.625, 1.906, 4.66], [9.176, 4.547, 5.159], [8.612, 3.707, 8.404], [1.863, 8.071, 3.626], [7.797, 2.876, 0.549], [5.326, 1.552, 2.014], [4.907, 10.223, 10.672], [1.582, 5.91, 1.085], [6.396, 3.961, 6.456], [4.645, 7.097, 10.108], [7.632, 9.453, 3.806], [0.806, 2.021, 7.546], [3.082, 3.59, 1.963], [8.718, 1.523, 6.607], [10.57, 7.868, 10.46], [9.585, 7.524, 2.441], [9.842, 9.988, 5.581], [8.389, 6.136, 10.336], [3.473, 5.863, 4.088], [8.277, 2.134, 3.815], [2.455, 9.356, 0.684], [6.556, 6.668, 4.379], [4.196, 1.68, 8.011], [6.969, 0.904, 9.246], [3.498, 2.668, 4.969], [2.265, 7.041, 8.917], [2.937, 0.269, 2.853], [4.331, 6.392, 6.859], [0.874, 4.856, 3.933], [2.57, 1.725, 10.527], [5.929, 4.769, 2.18], [7.397, 8.824, 0.509], [7.123, 6.806, 7.458], [7.182, 9.978, 6.728], [0.282, 2.301, 1.974], [2.536, 4.354, 9.353], [10.71, 10.03, 2.511], [4.827, 8.012, 2.332], [9.466, 7.23, 5.174], [4.737, 9.214, 8.047], [10.262, 5.958, 7.923], [8.314, 0.451, 1.383], [10.689, 3.859, 10.559], [1.702, 9.699, 8.448], [4.406, 8.982, 4.918]], "Zn": [[5.245, 9.952, 6.307], [6.017, 5.77, 6.024], [6.789, 0.015, 0.314], [1.848, 2.722, 5.996], [5.413, 7.335, 8.288], [2.929, 5.983, 10.471], [8.661, 8.131, 10.06], [1.855, 6.267, 2.9], [2.89, 5.519, 7.784], [1.082, 0.836, 3.018], [5.97, 8.6, 3.832], [10.566, 0.944, 6.12], [5.177, 0.223, 8.833], [8.369, 5.631, 8.404], [4.841, 3.348, 1.322], [0.607, 9.031, 1.0], [3.601, 0.534, 0.986], [5.591, 8.234, 0.595], [4.362, 1.225, 3.72], [3.849, 2.957, 9.455], [7.106, 2.865, 9.389], [8.273, 3.415, 6.454], [1.609, 3.409, 0.802], [2.767, 4.032, 3.781], [7.207, 1.896, 2.27], [8.653, 9.386, 2.107], [5.036, 6.156, 3.045], [3.183, 9.075, 2.589]]}}, "run_times": ["melt and quench on the learned potential PET-MAD-S 1.6, 6 runs (96 to 103 atoms): 2,367 to 6,053 s each on 16 vCPUs (AMD EPYC, Intel Xeon).", "r²SCAN+rVV10 relaxation in VASP, 6 runs (96 to 103 atoms): 803 to 4,917 s each on 16 vCPUs (AMD EPYC, Intel Xeon).", "r²SCAN response to a field in VASP, 4 runs (103 atoms): 1,888 to 3,755 s each on 16 vCPUs (AMD EPYC, Intel Xeon).", "r²SCAN+rVV10 force constants in VASP, 4 runs (103 atoms): 1,433 to 5,936 s each on 16 vCPUs (AMD EPYC, Intel Xeon).", "r²SCAN+rVV10 elastic constants in VASP, 6 runs (96 to 103 atoms): 2,633 to 9,313 s each on 16 vCPUs (AMD EPYC, Intel Xeon).", "HSE06 levels in VASP, 4 runs (103 atoms): 386 to 489 s each on 16 vCPUs (AMD EPYC, Intel Xeon).", "r²SCAN optical spectrum in VASP, 4 runs (103 atoms): 1,529 to 3,874 s each on 16 vCPUs (AMD EPYC, Intel Xeon).", "r²SCAN response to a field in VASP (again, by damped steps, as the Born charges had missed their sum rule) (103 atoms): 3,938 s on 16 vCPUs (AMD EPYC)."]}